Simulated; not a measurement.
{"formula": "SbSe2", "space_group": "C2/m", "property": "point defect", "of": {"defect": "Se vacancy", "site": ["Se", "4i", 0.389, 0, 0.927]}, "method": {"name": "DD-RSH-CAM supercell at one k-point, with the atoms held where r²SCAN+rVV10 left them after a search in PBEsol, and corrected for its size", "program": "VASP 6.6.1, with our DFT code for the band gap and the permittivities, and pydefect 0.10.1 for the correction", "known_error": "Seven anion vacancies' levels were 0.2 eV from measured ones on average."}, "notes": ["Charges from +2 to −2 were calculated, in a supercell of 48 atoms whose images lie 11.3 Å apart. There, at one mean-value k-point, away from Γ, VASP relaxed 15 defect structures with PBEsol, and then, with r²SCAN+rVV10, the best at each charge that the defect held. A relaxation stops, often at its first step in the second functional, once it is predicted to gain under 4 meV more in the first or 8 meV in the second, and that gain is counted. One that runs out of steps may have up to 50 meV left. The size correction (after Kumagai and Oba) uses a static permittivity of 9 to over 200 by axis. Of two sites it is on the one that is lowest at a charge of 0, by 0.77 eV in PBEsol. Its other charges were started only there, and on another site its levels may differ.", "The remaining notes are on the crystal's structure and ground state.", "Without spin–orbit coupling, a narrow gap in r²SCAN+rVV10 of a compound of Sb, Te, Hg or Tl can be too wide as well as too narrow."], "caution": "Some of these results are doubtful; see the notes after them.", "structure": {"cell": {"a": 11.287, "b": 4.031, "c": 7.951, "beta": 109.73}, "sites": [["Sb", "4i", 0.1056, 0, 0.3264], ["Se", "4i", 0.3463, 0, 0.3961], ["Se", "4i", 0.389, 0, 0.927]], "relaxed_in": "r²SCAN+rVV10", "starting_structure": "a calculated one from the Alexandria database"}, "values": {"host_band_gap_eV": 1.23, "stable_charges": null, "transition_levels": [{"charges": "0/-2", "above_valence_band_eV": null, "below_conduction_band_eV": null}]}, "ground_state": {"method": "r²SCAN+rVV10", "program": "our DFT code", "energy_above_hull_meV_per_atom": 10, "magnetic_order": "none"}, "notes_on_the_results": {"notes": ["VASP then ran DD-RSH-CAM on two of the defect's structures and on the perfect cell, with the atoms held. Those are the states that were stable in r²SCAN or might become so, and the hybrid hasn't tested any other charge. The valence-band top is the perfect cell's highest level, moved by r²SCAN's step from its k-point to the true top, and the gap of 1.2 eV is DD-RSH-CAM's by our DFT code. These values leave out spin–orbit coupling, which narrows the ground state's gap by 0.07 eV. DD-RSH-CAM's share of exact exchange falls from 100% at short range to 8% at long range, which is the inverse of the crystal's electronic permittivity, and is half way between at 0.4 Å.", "As the Fermi level rises through the gap, the defect's charge seems to go from 0 to −2. (0/−2) isn't settled: at a charge of −1, its hole might trap itself in so polar a crystal, and no distortion that would trap it was calculated. Whatever that state's energy, the charges 0 and −2 cross 1.12 eV above the valence-band top and 0.11 eV below the conduction-band bottom. The charge of 0 may not be stable at all, since the state at a charge of −1 may lie lower. No positive state was found to be stable in the gap.", "Counting from the valence-band top, the study from r²SCAN+rVV10's energies, in HSE06's gap of 1.2 eV, has (0/−2) unsettled at 1.03 eV.", "At a charge of 0, its nearest Se (at first 2.38 Å away) moves about 0.25 Å inwards, and its 2 nearest Sb (at first 2.86 Å away) move about 0.15 Å outwards. At a charge of −2, its nearest Se (at first 2.38 Å away) moves about 0.1 Å inwards, and its 2 nearest Sb (at first 2.86 Å away) move by 0.3 to 0.5 Å inwards, and two Sb have formed a bond of 2.97 Å.", "The remaining notes are on the crystal's structure and ground state.", "The crystal lies 10 meV per atom above another structure of this formula, one built by analogy with a form of BiSe₂, in space group C2/m too but with its atoms arranged differently."]}, "run_times": {"this_property": ["Our DFT code, r²SCAN DFPT permittivity and Born charges with their ground state (6 atoms, 144 k-points, 450-point k-mesh for the density and further k-points of its own for the field's response): 72 s on 16 vCPUs (AMD EPYC).", "Our DFT code, RPA@r²SCAN dielectric matrix at one q-point with its ground state (6 atoms, 3 k-points, 710 empty bands, 150 eV screening cutoff): 10 s on 16 vCPUs (AMD EPYC).", "Our DFT code, DD-RSH-CAM single point (6 atoms, 108 k-points): 69 s on 16 vCPUs (AMD EPYC).", "Our DFT code, DD-RSH-CAM's screened stand-in single point with band energies (6 atoms, 108 k-points, bands at 7 k-points): 2.3 min on 16 vCPUs (AMD EPYC).", "Our DFT code, r²SCAN single point, 2 runs (6 atoms): 6 s (60 k-points) and 11 s (240 k-points) on 4 vCPUs (AMD EPYC).", "Our DFT code, r²SCAN single point with band energies, 5 runs (6 atoms, 60 k-points): from 6 s (bands at 11 k-points) to 11 s (bands at 114 k-points) on 4 vCPUs (AMD EPYC), summing to 42 s.", "Our DFT code, HSE06 single point with band energies (6 atoms, 108 k-points, bands at 7 k-points): 2.0 min on 16 vCPUs (AMD EPYC).", "Our DFT code, r²SCAN single point with band energies (6 atoms, 144 k-points, bands at 4 k-points): 7 s on 4 vCPUs (AMD EPYC).", "Our DFT code, r²SCAN DFPT Γ-point phonons, permittivity and Born charges with their ground state (6 atoms, 144 k-points, 450-point k-mesh for the density and further k-points of its own for the field's response): 95 s on 16 vCPUs (AMD EPYC).", "Our DFT code, r²SCAN DFPT Γ-point phonons with their ground state (6 atoms, 576 k-points): 47 s on 16 vCPUs (AMD EPYC).", "pydefect, finite-size charge corrections, 13 runs: 3 to 4 s each on 4 vCPUs (AMD EPYC), summing to 46 s.", "Its runs, timed or not, include those on the perfect crystal, and the semilocal search for the defect's structures."]}}